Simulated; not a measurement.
{"formula": "SmTbBr3", "space_group": "C2/m", "property": "band gap", "method": {"name": "HSE06, without phonons or spin–orbit coupling", "program": "our DFT code", "known_error": "In our tests on six semiconductors with 4f electrons in the core, HSE06's gap was narrower than the measured one, mostly an edge of absorption, by 0.35 eV on average and by up to 0.6."}, "notes": ["HSE06's band edges were sought on its k-mesh, at points where the ground state's bands lie at or near their edges, and where its own levels pointed to a narrower gap. So a place that symmetry doesn't fix is usually taken from those bands, and is only rough.", "Real 4f levels can lie within the gap, and absorb light below it.", "Coordinates of k are in the reciprocal axes of the conventional cell.", "The remaining notes are on the crystal's structure and ground state.", "Sm and Tb are calculated as trivalent, with their 4f electrons held in the core, so those moments and levels are left out. Their PAW files are pslibrary's, regenerated with an added f projector that was set by agreement with VASP.", "Sm's empty 4f level may really lie below the conduction band, and narrow the gap. Sm is really divalent in salts such as its diiodide, but is held trivalent here. This crystal's salt-forming anions can't take three electrons from each Sm, so it may really hold Sm²⁺, with another gap, volume and energy, or lie above a mixture that does."], "caution": "The crystal's structure or ground state is in some doubt; see the notes after the results.", "values": {"band_gap_eV": 1.13, "gap_type": "indirect", "valence_top_at": "near k = (0.05, 0.3, −0.26)", "conduction_bottom_at": "near k = (1, 0.42, 0)", "least_direct_gap_eV": 1.22, "least_direct_gap_at": "near k = (0, 0.36, 0)"}, "structure": {"cell": {"a": 16.19, "b": 3.948, "c": 10.758, "beta": 118.74}, "sites": [["Sm", "4i", 0.1362, 0, 0.2887], ["Tb", "4i", 0.4164, 0, 0.0488], ["Br", "4i", 0.0502, 0, 0.7346], ["Br", "4i", 0.228, 0, 0.1165], ["Br", "4i", 0.3442, 0, 0.4872]], "relaxed_in": "r²SCAN+rVV10", "starting_structure": "a calculated one from the Alexandria database"}, "ground_state": {"method": "r²SCAN+rVV10", "program": "our DFT code", "energy_above_hull_meV_per_atom": 0, "band_gap_eV": 0.75, "magnetic_order_without_4f_moments": "none"}, "notes_on_the_results": {"notes": ["The remaining notes are on the crystal's structure and ground state.", "The crystal's strongest bonds, judged by their lengths, formed layers before its relaxation, and now form a three-dimensional network."]}, "run_times": {"this_property": ["Our DFT code, HSE06 single point with band energies (10 atoms, 54 k-points, bands at 13 k-points): 9.8 min on 16 vCPUs (Intel Xeon)."]}}